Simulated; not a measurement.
{"formula": "Ba4Au3Ge20", "space_group": "Pm-3n", "property": "relaxed structure and ground state", "method": {"name": "PBE+D3", "program": "dft", "in_general": "The crystal is relaxed with density functional theory in a plane-wave PAW code, using PBE+D3, with spin. That is PBE, a GGA functional, with the D3(BJ) correction for dispersion forces. DFT starts from a learned potential's guess (PET-MAD or PET-OMat) where that lies near the starting structure, and from the starting structure too where the guess goes far. A few collinear magnetic orders are tried wherever a moment survives, and the relaxation keeps the starting symmetry unless such an order lowers it. All this is at 0 K, for perfectly ordered crystals, without zero-point energy, spin–orbit coupling or a Hubbard U."}, "structure": {"cell": {"a": 10.83}, "sites": [["Ba", "2a", 0, 0, 0], ["Ba", "6c", 0.25, 0, 0.5], ["Au", "6d", 0.25, 0.5, 0], ["Ge", "16i", 0.1832, 0.1832, 0.1832], ["Ge", "24k", 0, 0.1165, 0.309]], "relaxed_in": "PBE+D3", "starting_structure": "a calculated one from the Materials Project", "before_relaxation": {"space_group": "Pm-3n", "cell": {"a": 11.004}, "sites": [["Ba", "2a", 0, 0, 0], ["Ba", "6c", 0.25, 0, 0.5], ["Au", "6d", 0.25, 0.5, 0], ["Ge", "16i", 0.1831, 0.1831, 0.1831], ["Ge", "24k", 0, 0.1167, 0.3086]]}}, "values": {"volume_Å3_per_atom": 23.52, "density_g_per_cm3": 6.78, "formation_energy_eV_per_atom": -0.351, "band_gap_eV": 0.0, "magnetic_order": "none"}, "notes_on_the_results": {"notes": ["Relaxed Ba₄Au₃Ge₂₀: space group Pm-3n, 54 atoms in the primitive cell, 23.52 Å³ per atom, 6.78 g/cm³", "Neighbours: Ba1 has 20 Ge (8 at 3.44 and 12 at 3.58 Å). Ba2 has 20 Ge (8 at 3.63, 8 at 4.03 and 4 at 4.20 Å) and 4 Au at 3.83 Å. Au has 4 Ge at 2.52 Å and 4 Ba at 3.83 Å. Ge1 has 4 Ge at 2.51 Å, 4 Ba (1 at 3.44 and 3 at 4.03 Å) and 3 Au at 4.03 Å [9 more Ge at 3.97 to 4.06 Å]. Ge2 has 3 Ge (2 at 2.51 and 1 at 2.52 Å), 1 Au at 2.52 Å and 4 Ba (1 at 3.58, 2 at 3.63 and 1 at 4.20 Å) [11 more Ge at 4.04 to 4.14 Å].", "Formation energy: −0.351 eV per atom, from bcc Ba (space group Im-3m), fcc Au (space group Fm-3m) and Ge (space group Fd-3m).", "Magnetism: no moments survive from a start with parallel spins.", "Band gap (PBE+D3): none, so it is a metal. The density of states at the Fermi level, averaged over about 0.1 eV, is 0.27 per eV per atom."]}, "run_times": {"this_calculation": ["The learned potential PET-MAD, first guess at the structure, which DFT may not use (54 atoms): 13 s on 4 vCPUs (AMD EPYC).", "PBE+D3 single point, 3 runs (54 atoms): from 18 s (3×3×3 k-mesh, spin-polarised) to 70 s (5×5×5 k-mesh) on 16 vCPUs (Intel Xeon), summing to 1.9 min.", "PBE+D3 single point (54 atoms, 32 k-points, light settings): 24 s on 4 vCPUs (AMD EPYC).", "PBE+D3 relaxation (54 atoms, 32 k-points, 4 steps): 27 s on 16 vCPUs (Intel Xeon).", "PBE+D3 single point with band energies, 2 runs (54 atoms, 54 k-points, bands at 19 k-points): 45 to 53 s each on 16 vCPUs (Intel Xeon).", "s-dftd3, D3 dispersion energies at several volumes (54 atoms): 1 s on 4 vCPUs (AMD EPYC).", "Together these used 66 vCPU-minutes."]}}